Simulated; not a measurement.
{"formula": "LuPd3", "space_group": "Pm-3m", "property": "relaxed structure and ground state", "method": {"name": "r²SCAN+D4", "program": "dft", "in_general": "The crystal is relaxed with density functional theory in a plane-wave PAW code, using r²SCAN+D4, with spin. That is r²SCAN, a meta-GGA functional, with the D4 correction for dispersion forces. DFT starts from a learned potential's guess (PET-MAD or PET-OMat) where that lies near the starting structure, and from the starting structure too where the guess goes far. A few collinear magnetic orders are tried wherever a moment survives, and the relaxation keeps the starting symmetry unless such an order lowers it. All this is at 0 K, for perfectly ordered crystals, without zero-point energy, spin–orbit coupling or a Hubbard U. D4 adds an attraction between pairs of atoms, whose strength goes by their elements, their numbers of neighbours and their estimated charges, and a term for triples. For many elements the pairs' strength can change abruptly with the number of neighbours, which put steps of up to 40 meV per atom in the energies of their measured crystals as we scaled the cells. Such steps turned up with Be, Na, Mg, K, Ca, Cr, Mn, Fe, Co, Ni, Rb, Sr, Tc, Ru, Pd, In, Sn, Cs, Ba, Eu, Re, Os, Tl and Pb, though seldom with some of them. Smaller ones, of up to about 7 meV per atom, also turned up with some of the other elements, most often Mo and W."}, "notes": ["The dispersion term of r²SCAN+D4 can change abruptly with an atom's number of neighbours. As we scaled measured crystals' cells, this put steps of up to 23 meV per atom in the energies of some with Pd. We didn't check this crystal or its elements' references for such a step. One could make its cell and energy wrong."], "values": {"volume_Å3_per_atom": 16.47, "density_g_per_cm3": 12.46, "formation_energy_eV_per_atom": -0.917, "band_gap_eV": 0.0, "magnetic_order": "none"}, "structure": {"cell": {"a": 4.039}, "sites": [["Lu", "1a", 0, 0, 0], ["Pd", "3c", 0, 0.5, 0.5]], "relaxed_in": "r²SCAN+D4", "starting_structure": "a measured one from the Crystallography Open Database", "before_relaxation": {"space_group": "Pm-3m", "cell": {"a": 4.029}, "sites": [["Lu", "1a", 0, 0, 0], ["Pd", "3c", 0, 0.5, 0.5]]}}, "measured": ["Measured at an unlisted temperature: a = 4.029 Å (Erdmann and Keller, Journal of Solid State Chemistry 7, 40, 1973; COD 1523562). The relaxed volume is 0.8% larger."], "notes_on_the_results": {"notes": ["Relaxed LuPd₃: space group Pm-3m, 4 atoms in the primitive cell, 16.47 Å³ per atom, 12.46 g/cm³", "Neighbours: Lu has 12 Pd at 2.86 Å [cuboctahedron]. Pd has 4 Lu at 2.86 Å and 8 Pd at 2.86 Å [cuboctahedron].", "Formation energy: −0.917 eV per atom, from hcp Lu (space group P6_3/mmc, ferromagnetic in r²SCAN+D4, unlike the real metal; the moments lower it by about 25 meV per atom) and fcc Pd (space group Fm-3m, ferromagnetic in r²SCAN+D4, unlike the real metal; the moments lower it by about 10 meV per atom).", "Magnetism: no moments. No lower state came from starting with parallel spins.", "Band gap (r²SCAN+D4): none, so it is a metal. The density of states at the Fermi level, averaged over about 0.1 eV, is 0.50 per eV per atom."]}, "run_times": {"this_calculation": ["r²SCAN+D4 single point, 4 runs (4 atoms): from 4 s (128 k-points, spin-polarised) to 5 s (500 k-points, spin-polarised, light settings) on 4 vCPUs (AMD EPYC), summing to 17 s.", "r²SCAN+D4 relaxation, 2 runs (4 atoms): 4 s (9×9×9 k-mesh, 5 steps) and 7 s (3,456 k-points, 2 steps) on 4 vCPUs (AMD EPYC).", "r²SCAN+D4 single point with band energies (4 atoms, 686 k-points, bands at 140 k-points): 5 s on 4 vCPUs (AMD EPYC).", "Together these used 2.2 vCPU-minutes."]}}